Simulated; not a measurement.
{"material": "amorphous Hf₄₁La₃₇Sc₂₂ oxide", "family": "amorphous high-κ oxides", "design": {"base": "Hf", "second": "La", "second_percent": 37, "third": "Sc", "third_percent": 22, "fourth": null, "fourth_percent": 0, "nitrogen": 0}, "nominal_atomic_percent": {"Hf": 15.16, "La": 13.68, "O": 63.03, "Sc": 8.13}, "method": "One cell of this glass, which learned potentials quenched from the melt and DFT then relaxed. One cell's values scatter about the glass's. Springs kept the hot anions from pairing. So fast a quench leaves more disorder than a real glass has, and the composition may really crystallise or unmix. VASP then calculated the cells in r²SCAN+rVV10 at one k-point, without spin. A cell counts as relaxed if no force is over 0.15 eV/Å. A learned potential proposes how the ions follow a strain or a field, and directions in which it slides are pinned. That can leave one cell's modulus a fifth too high. The moduli are Voigt's averages, an upper bound. Neighbours are counted within 1.32 times the cation's usual distance to its three nearest anions, and their means are over the cations. The mean bond length averages each kind of bond's median. The formation energy is from the elements' crystals and molecules, whose runs had their own cutoff and k-meshes, with no correction. The electrons' responses are plain r²SCAN's. The spectrum is of independent electrons on a finer mesh, with the empty bands raised by HSE06's shift. Tauc's line is fitted where α is 30,000 to 200,000 per cm, and no gap is given where it ends well below the cells' lowest transitions. The index is at 633 nm, from ε∞ in a finite field, with that spectrum's dispersion.", "check_against_measurements": {"summary": "Against measurements on dense films and bulk glasses of oxides and oxynitrides, this method's mean error, and its root-mean-square error in a change, were: density 1% low and 5% (45 cases); Young's modulus 18% low and 21% (29 cases); index 1% high and 3% (34 cases); dielectric constant κ 3% low and 37% (76 cases); Tauc gap 13% low and 23% (31 cases, and 1 with no value). Over amorphous materials of all sorts, they were 1% high and 2% for 50 bond lengths, and 1% high and 13% for 53 coordination numbers. No formation energy or thermal conductivity was compared.", "properties": {"density": {"bar": "met", "least_change_taken_as_resolved": "12%"}, "Young's modulus": {"bar": "missed, with an error in a change of 21% (23% among films), against a bar of 11% and 64% for predicting no change", "least_change_taken_as_resolved": "26%"}, "refractive index": {"bar": "missed, with an error in a change of 4.1% among films, against a bar of 3.5% and 19% for predicting no change", "least_change_taken_as_resolved": "7%"}, "dielectric constant κ": {"bar": "missed, with an error in a change of 37% (45% among films), against a bar of 15% and 90% for predicting no change", "least_change_taken_as_resolved": "57%"}, "Tauc gap": {"bar": "missed, with an error in a change of 23%, against a bar of 9% and 39% for predicting no change", "least_change_taken_as_resolved": "26%"}, "mean bond length": {"bar": "missed, with an error in a change of 2.7% among films, against a bar of 2% and 22% for predicting no change", "least_change_taken_as_resolved": "4%"}, "mean coordination number": {"bar": "missed, with an error in a change of 13% (15% among films), against a bar of 10% and 69% for predicting no change", "least_change_taken_as_resolved": "17%"}}}, "known_limit": "In the comparison with measurements, five of nine films with much La or Zr had a calculated κ of 1.6 to 1.8 times the measured one, though two of LaLuO₃ had a third too little. So a rise in κ that comes from adding either may not be real.", "atoms_in_the_cell": {"Hf": 16, "La": 14, "O": 65, "Sc": 8}, "density_g_per_cm3": 7.097, "youngs_modulus_gpa": 109.9, "mean_coordination": 6.368, "mean_bond_length_angstrom": 2.266, "formation_energy_ev_per_atom": -3.756, "static_dielectric_constant": 21.646, "refractive_index": 2.069, "tauc_gap_ev": 5.367, "bulk_modulus_gpa": 107.023, "shear_modulus_gpa": 41.351, "electronic_dielectric_constant": 4.156, "hse06_gap_between_levels_at_gamma_ev": 5.235, "failures": [], "structure_from_the_learned_potential": {"cubic_cell_side_angstrom": 11.35, "positions_angstrom": {"Hf": [[4.794, 4.402, 3.918], [7.026, 2.987, 0.856], [7.334, 2.661, 8.774], [5.395, 7.758, 5.396], [10.365, 4.238, 1.365], [6.978, 11.164, 0.23], [7.936, 3.397, 4.369], [10.813, 8.532, 7.743], [2.776, 9.001, 7.748], [10.942, 5.761, 5.453], [0.802, 8.245, 10.841], [9.265, 5.488, 10.089], [5.341, 9.14, 2.045], [7.149, 0.265, 4.092], [4.416, 3.488, 9.398], [1.158, 10.825, 1.628]], "La": [[10.995, 10.907, 4.91], [7.619, 10.272, 7.571], [7.179, 6.24, 2.173], [1.381, 5.318, 9.128], [10.145, 2.784, 6.993], [5.251, 6.911, 9.733], [9.93, 0.491, 9.929], [8.802, 8.617, 11.025], [7.461, 5.587, 7.022], [2.084, 8.094, 4.406], [3.51, 0.607, 3.854], [2.127, 1.681, 7.504], [3.508, 3.19, 1.133], [3.315, 11.039, 10.465]], "O": [[0.366, 1.35, 6.049], [5.793, 4.029, 2.056], [7.968, 4.44, 11.266], [1.382, 6.851, 2.399], [8.56, 3.674, 2.404], [3.283, 3.068, 3.493], [9.059, 11.017, 0.547], [7.8, 6.865, 9.612], [9.662, 9.671, 6.492], [8.828, 4.194, 8.606], [9.755, 9.633, 9.089], [8.864, 1.558, 4.18], [5.334, 2.624, 11.119], [1.069, 3.72, 1.402], [9.637, 6.167, 0.853], [3.92, 8.953, 5.969], [10.719, 7.052, 9.583], [10.188, 2.303, 0.68], [5.19, 7.405, 0.762], [2.137, 9.444, 0.412], [5.064, 10.691, 0.611], [4.169, 6.275, 4.719], [10.901, 8.744, 1.017], [10.984, 0.238, 2.667], [0.695, 0.383, 11.154], [3.733, 1.252, 5.948], [10.963, 4.415, 10.669], [6.132, 4.439, 8.831], [4.094, 8.854, 9.268], [6.154, 2.31, 4.241], [7.227, 10.22, 9.855], [7.209, 9.298, 1.172], [7.662, 1.668, 10.566], [11.014, 7.743, 4.443], [7.245, 8.134, 6.171], [3.918, 5.058, 10.491], [7.261, 1.156, 1.892], [0.081, 2.16, 9.005], [1.607, 5.597, 5.028], [9.377, 4.463, 5.374], [1.001, 9.142, 6.493], [6.592, 0.25, 5.977], [9.849, 6.993, 6.698], [0.128, 4.731, 7.112], [6.127, 7.926, 3.512], [8.804, 7.227, 3.285], [3.526, 5.313, 2.326], [1.097, 9.003, 9.047], [2.759, 10.995, 8.232], [5.274, 6.545, 7.107], [2.704, 2.364, 10.21], [3.035, 4.005, 7.976], [6.78, 5.129, 4.347], [5.486, 1.917, 8.347], [3.538, 8.509, 2.606], [7.422, 3.14, 6.57], [5.481, 10.718, 3.393], [1.972, 6.736, 10.987], [10.912, 5.122, 3.189], [1.678, 10.358, 3.631], [4.657, 3.944, 5.859], [2.488, 6.876, 7.704], [2.646, 0.78, 1.604], [8.609, 1.19, 8.072], [8.541, 10.191, 4.123]], "Sc": [[3.181, 6.993, 1.311], [8.886, 8.357, 4.934], [9.387, 1.073, 2.012], [3.497, 5.484, 6.539], [1.644, 4.916, 3.096], [0.722, 2.425, 10.907], [5.517, 2.103, 6.249], [10.672, 7.195, 2.468]]}}, "structure_relaxed_by_dft": {"cubic_cell_side_angstrom": 11.32, "positions_angstrom": {"Hf": [[4.774, 4.403, 3.899], [7.015, 2.983, 0.849], [7.324, 2.657, 8.701], [5.384, 7.738, 5.375], [10.331, 4.244, 1.366], [6.94, 11.164, 0.215], [7.9, 3.404, 4.374], [10.792, 8.497, 7.73], [2.788, 8.989, 7.732], [10.906, 5.754, 5.424], [0.81, 8.211, 10.796], [9.235, 5.492, 10.069], [5.339, 9.114, 2.039], [7.116, 0.288, 4.07], [4.418, 3.434, 9.404], [1.117, 10.739, 1.61]], "La": [[10.955, 10.857, 4.891], [7.599, 10.252, 7.537], [7.172, 6.21, 2.129], [1.371, 5.256, 9.113], [10.127, 2.781, 6.956], [5.202, 6.852, 9.709], [9.883, 0.509, 9.902], [8.781, 8.623, 11.004], [7.473, 5.62, 7.026], [2.092, 8.051, 4.403], [3.467, 0.58, 3.824], [2.121, 1.691, 7.487], [3.5, 3.167, 1.138], [3.293, 11.018, 10.453]], "O": [[0.369, 1.331, 6.031], [5.772, 4.018, 2.04], [7.942, 4.484, 11.279], [1.373, 6.817, 2.365], [8.537, 3.676, 2.405], [3.248, 3.064, 3.496], [9.013, 11.009, 0.552], [7.776, 6.86, 9.559], [9.642, 9.629, 6.474], [8.814, 4.179, 8.603], [9.749, 9.616, 9.075], [8.839, 1.569, 4.18], [5.314, 2.523, 11.113], [1.063, 3.707, 1.396], [9.62, 6.199, 0.844], [3.912, 8.936, 5.947], [10.702, 7.042, 9.551], [10.157, 2.304, 0.691], [5.211, 7.353, 0.775], [2.16, 9.386, 0.41], [5.041, 10.657, 0.611], [4.146, 6.277, 4.71], [10.911, 8.778, 1.025], [10.936, 0.215, 2.654], [0.674, 0.351, 11.11], [3.704, 1.252, 5.913], [10.922, 4.417, 10.652], [6.115, 4.422, 8.841], [4.104, 8.821, 9.242], [6.128, 2.306, 4.224], [7.217, 10.243, 9.809], [7.198, 9.299, 1.163], [7.66, 1.706, 10.523], [10.976, 7.754, 4.427], [7.231, 8.11, 6.164], [3.917, 4.982, 10.531], [7.229, 1.167, 1.893], [0.088, 2.19, 8.989], [1.61, 5.594, 5.017], [9.342, 4.47, 5.365], [1.009, 9.074, 6.475], [6.556, 0.25, 5.956], [9.81, 6.962, 6.685], [0.148, 4.72, 7.079], [6.149, 7.925, 3.511], [8.795, 7.188, 3.274], [3.516, 5.304, 2.343], [1.108, 9.008, 9.025], [2.78, 10.973, 8.202], [5.274, 6.523, 7.082], [2.687, 2.337, 10.192], [3.053, 3.98, 7.975], [6.749, 5.13, 4.337], [5.465, 1.909, 8.319], [3.546, 8.472, 2.607], [7.396, 3.141, 6.545], [5.458, 10.694, 3.382], [1.996, 6.713, 10.926], [10.886, 5.112, 3.194], [1.657, 10.302, 3.6], [4.635, 3.933, 5.838], [2.506, 6.847, 7.718], [2.6, 0.766, 1.58], [8.592, 1.186, 8.019], [8.509, 10.178, 4.096]], "Sc": [[3.175, 6.968, 1.297], [8.833, 8.344, 4.893], [9.356, 1.078, 2.027], [3.476, 5.464, 6.525], [1.641, 4.871, 3.095], [0.719, 2.392, 10.911], [5.476, 2.084, 6.223], [10.659, 7.205, 2.456]]}}, "run_times": ["melt and quench on the learned potential PET-MAD-S 1.6 (with VASP's single points, to correct its pressure), 6 runs (100 to 103 atoms): 10,520 to 15,045 s each on 4 vCPUs (AMD EPYC).", "r²SCAN+rVV10 relaxation in VASP, 6 runs (100 to 103 atoms): 404 to 1,246 s each on 16 vCPUs (AMD EPYC, Intel Xeon).", "r²SCAN response to a field in VASP, 4 runs (100 to 103 atoms): 2,213 to 4,396 s each on 16 vCPUs (AMD EPYC, Intel Xeon).", "r²SCAN+rVV10 force constants in VASP, 4 runs (100 to 103 atoms): 1,183 to 1,396 s each on 16 vCPUs (AMD EPYC, Intel Xeon).", "r²SCAN+rVV10 elastic constants in VASP, 6 runs (100 to 103 atoms): 1,448 to 4,766 s each on 16 vCPUs (AMD EPYC, Intel Xeon).", "HSE06 levels in VASP, 4 runs (100 to 103 atoms): 475 to 1,021 s each on 16 vCPUs (AMD EPYC).", "r²SCAN optical spectrum in VASP, 4 runs (100 to 103 atoms): 990 to 1,747 s each on 16 vCPUs (AMD EPYC, Intel Xeon)."]}